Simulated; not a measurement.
{"material": "amorphous Ge₁₆Te₆₃Se₂₁", "family": "selector and phase-change alloys", "design": {"base": "Te", "second": "Se", "second_percent": 21, "third": "Ge", "third_percent": 16, "fourth": null, "fourth_percent": 0}, "nominal_atomic_percent": {"Ge": 16.0, "Se": 21.0, "Te": 63.0}, "method": "One cell of this glass, which learned potentials quenched from the melt and DFT then relaxed. One cell's values scatter about the glass's. The melts were cooled under a load, which was chosen to bring six trial glasses near their measured densities. So fast a quench leaves more disorder than a real glass has, and the composition may really crystallise or unmix. VASP then calculated the cells in r²SCAN+rVV10 at one k-point, without spin. A learned potential proposes how the ions follow a strain or a field, and directions in which it slides are pinned. That can leave one cell's modulus a fifth too high. The moduli are Voigt's averages, an upper bound. Neighbours are counted within 0.4 Å of the sum of their covalent radii but not across four-membered rings, and their means are over the atoms. The mean bond length averages each kind of bond's median. The formation energy is from the elements' crystals and molecules, with no correction. The electrons' responses are plain r²SCAN's. The spectrum is of independent electrons on a finer mesh, with the empty bands raised by HSE06's shift. Tauc's line is fitted where α is 100,000 to 400,000 per cm. The index is at 1550 nm, from that spectrum alone. The index leaves out the defects' absorption, below the Tauc gap or under 0.25 eV in r²SCAN. A nearly gapless cell's index can be a fifth from the others'.", "check_against_measurements": {"summary": "Against measurements on chalcogenide films and glasses, this method's mean error, and its root-mean-square error in a change, were: density 3% low and 4% (32 cases, and 1 with no value); Young's modulus 14% low and 20% (32 cases); index 7% high and 11% (18 cases); dielectric constant κ 4% high and 24% (8 cases, and 2 with no value); Tauc gap 22% low and 29% (27 cases). Over amorphous materials of all sorts, they were 1% high and 2% for 50 bond lengths, and 1% high and 13% for 53 coordination numbers. Between like materials the Tauc gap did no better than predicting no change. There were too few cases to judge dielectric constant κ. No formation energy or thermal conductivity was compared.", "properties": {"density": {"bar": "met", "least_change_taken_as_resolved": "10%"}, "Young's modulus": {"bar": "missed, with an error in a change of 20%, against a bar of 13% and 44% for predicting no change", "least_change_taken_as_resolved": "22%"}, "refractive index": {"bar": "missed, with an error in a change of 11%, against a bar of 3.5% and 22% for predicting no change", "least_change_taken_as_resolved": "13%"}, "mean bond length": {"bar": "missed, with an error in a change of 2.7% among films, against a bar of 2% and 22% for predicting no change", "least_change_taken_as_resolved": "4%"}, "mean coordination number": {"bar": "missed, with an error in a change of 13% (15% among films), against a bar of 10% and 69% for predicting no change", "least_change_taken_as_resolved": "17%"}}, "failed": {"Tauc gap, between like materials": "an error in a change of 29%, against a bar of 9% and 24% for predicting no change"}}, "atoms_in_the_cell": {"Ge": 16, "Se": 21, "Te": 63}, "density_g_per_cm3": 5.215, "youngs_modulus_gpa": 17.927, "mean_coordination": 2.36, "mean_bond_length_angstrom": 2.63, "formation_energy_ev_per_atom": 0.017, "bulk_modulus_gpa": 13.825, "shear_modulus_gpa": 6.981, "failures": [], "structure_from_the_learned_potential": {"cubic_cell_side_angstrom": 15.068, "positions_angstrom": {"Ge": [[9.249, 5.552, 4.778], [4.251, 10.989, 11.066], [5.8, 13.621, 9.395], [2.363, 14.867, 13.988], [14.74, 13.693, 5.467], [11.818, 2.44, 13.447], [14.636, 7.518, 2.405], [13.106, 10.796, 3.622], [3.941, 1.064, 11.038], [8.292, 5.739, 1.798], [14.631, 1.77, 7.547], [12.19, 13.853, 13.607], [13.499, 10.898, 0.204], [9.627, 15.041, 14.687], [4.314, 12.627, 14.692], [0.219, 4.768, 8.806]], "Se": [[5.562, 11.447, 13.053], [5.861, 14.813, 11.435], [0.093, 14.531, 7.666], [12.603, 3.058, 0.527], [11.678, 14.601, 0.748], [4.668, 14.965, 14.581], [12.966, 0.654, 12.354], [9.468, 2.204, 13.918], [7.762, 14.573, 0.976], [1.937, 12.598, 14.551], [3.679, 12.582, 9.342], [9.669, 4.09, 2.872], [10.425, 7.863, 11.535], [13.869, 12.208, 13.299], [0.696, 2.528, 9.525], [7.521, 6.868, 3.748], [12.232, 1.309, 4.878], [4.164, 11.95, 1.935], [14.22, 12.192, 2.048], [1.94, 14.983, 11.665], [11.165, 10.711, 0.268]], "Te": [[3.913, 6.18, 3.81], [4.318, 3.081, 12.647], [6.521, 11.346, 2.764], [11.269, 11.146, 10.135], [12.138, 2.297, 8.221], [14.789, 8.995, 4.526], [3.952, 8.828, 4.426], [12.788, 5.002, 7.998], [2.752, 6.358, 14.659], [0.834, 6.31, 10.805], [1.651, 3.461, 13.33], [6.259, 5.008, 0.372], [8.265, 10.061, 5.546], [11.408, 7.116, 4.939], [7.543, 5.201, 11.495], [6.243, 9.595, 10.095], [0.493, 3.124, 5.437], [1.585, 11.979, 4.992], [14.966, 8.729, 0.028], [9.262, 14.687, 8.342], [9.572, 13.149, 4.766], [1.494, 5.631, 2.442], [2.038, 9.744, 11.588], [3.586, 1.694, 8.512], [4.2, 7.441, 12.309], [8.614, 8.091, 7.661], [6.38, 6.328, 7.194], [7.947, 12.011, 0.452], [12.275, 4.106, 11.516], [7.804, 11.976, 9.502], [8.071, 8.239, 13.563], [7.06, 3.031, 9.874], [3.418, 13.875, 5.698], [1.731, 5.346, 6.791], [0.362, 9.865, 7.95], [9.881, 7.214, 0.345], [11.053, 9.511, 2.569], [11.383, 9.47, 7.917], [0.443, 11.549, 10.095], [9.764, 13.261, 12.76], [12.568, 12.294, 5.684], [3.263, 0.301, 3.342], [6.529, 2.786, 3.983], [14.192, 4.944, 14.947], [4.572, 8.878, 7.232], [1.159, 1.616, 0.305], [12.575, 5.91, 2.61], [13.644, 8.081, 9.044], [9.609, 6.148, 9.842], [12.564, 6.438, 12.932], [3.549, 8.872, 0.512], [14.473, 0.565, 3.697], [10.117, 0.661, 3.706], [6.852, 13.722, 4.358], [6.28, 8.541, 0.863], [6.208, 2.403, 1.281], [3.789, 2.68, 4.592], [8.436, 4.235, 6.927], [5.819, 11.239, 6.198], [5.96, 0.443, 7.571], [3.501, 6.204, 9.908], [9.252, 1.422, 10.503], [11.782, 13.6, 9.04]]}}, "structure_relaxed_by_dft": {"cubic_cell_side_angstrom": 15.122, "positions_angstrom": {"Ge": [[9.357, 5.619, 4.747], [4.257, 11.076, 11.058], [5.757, 13.71, 9.319], [2.385, 15.012, 14.008], [14.716, 13.696, 5.721], [11.948, 2.28, 13.4], [14.712, 7.422, 2.564], [13.285, 10.69, 3.901], [3.978, 1.135, 11.052], [8.546, 5.825, 1.632], [14.807, 1.751, 7.69], [12.3, 13.774, 13.717], [13.428, 10.841, 0.451], [9.678, 15.005, 14.707], [4.274, 12.705, 14.669], [0.309, 4.808, 8.905]], "Se": [[5.547, 11.5, 13.059], [5.843, 14.834, 11.399], [0.123, 14.543, 7.903], [12.701, 2.856, 0.472], [11.746, 14.671, 0.754], [4.699, 15.046, 14.585], [13.114, 0.448, 12.372], [9.559, 2.07, 13.805], [7.812, 14.517, 0.963], [1.901, 12.727, 14.465], [3.633, 12.641, 9.316], [9.72, 4.094, 2.869], [10.256, 7.943, 11.44], [13.863, 12.006, 13.511], [0.748, 2.584, 9.677], [7.79, 7.014, 3.578], [12.022, 1.285, 5.061], [4.096, 12.022, 1.828], [14.411, 12.022, 2.27], [1.936, 0.062, 11.684], [11.113, 10.986, 0.765]], "Te": [[3.877, 6.257, 3.799], [4.384, 3.146, 12.684], [6.433, 11.092, 2.567], [11.134, 11.153, 10.073], [12.324, 2.307, 8.288], [14.959, 8.837, 4.726], [3.909, 8.951, 4.292], [12.942, 5.017, 8.064], [2.877, 6.473, 14.713], [0.841, 6.418, 10.881], [1.73, 3.52, 13.357], [6.614, 4.987, 0.096], [8.168, 10.232, 5.283], [11.594, 7.044, 5.075], [7.815, 5.125, 11.315], [6.235, 9.702, 10.017], [0.517, 3.125, 5.557], [1.592, 12.097, 5.139], [14.834, 8.613, 0.181], [9.269, 14.724, 8.161], [9.546, 13.126, 4.714], [1.493, 5.567, 2.418], [2.094, 9.832, 11.731], [3.67, 1.845, 8.536], [4.427, 7.511, 12.439], [8.458, 8.223, 7.432], [6.141, 6.63, 7.039], [7.943, 11.988, 0.343], [12.359, 4.056, 11.533], [7.779, 12.072, 9.327], [8.321, 8.36, 13.155], [7.186, 2.871, 9.919], [3.385, 14.03, 5.883], [1.812, 5.357, 6.895], [0.393, 9.884, 8.079], [9.754, 7.835, 0.362], [11.147, 9.474, 2.947], [11.401, 9.307, 8.015], [0.405, 11.503, 10.275], [9.88, 13.146, 12.864], [12.62, 12.156, 5.974], [3.38, 0.371, 3.485], [6.527, 3.045, 4.009], [14.011, 4.975, 14.972], [4.482, 8.973, 7.092], [1.326, 1.744, 0.336], [12.667, 5.794, 2.703], [13.744, 8.06, 9.165], [9.557, 6.189, 9.41], [12.121, 6.219, 13.249], [3.391, 8.987, 0.662], [14.33, 0.585, 4.034], [10.067, 0.613, 3.602], [6.877, 13.756, 4.229], [6.208, 8.679, 0.815], [6.266, 2.539, 1.342], [3.789, 2.829, 4.639], [8.568, 4.333, 6.904], [5.765, 11.608, 5.926], [5.958, 0.509, 7.53], [3.543, 6.31, 10.119], [9.309, 1.138, 10.535], [11.732, 13.61, 8.999]]}}, "run_times": ["melt and quench on a learned NEP in LAMMPS, and an anneal on PET-MAD-S 1.6, 6 runs (100 atoms): 1,037 to 1,092 s each on 4 vCPUs (AMD EPYC, Intel Xeon).", "r²SCAN+rVV10 relaxation in VASP, 6 runs (100 atoms): 972 to 3,131 s each on 16 vCPUs (AMD EPYC, Intel Xeon).", "a step, with no result, 4 runs: 88 to 9,044 s each on 16 vCPUs (AMD EPYC).", "r²SCAN+rVV10 elastic constants in VASP, 6 runs (100 atoms): 927 to 1,927 s each on 16 vCPUs (AMD EPYC, Intel Xeon).", "HSE06 levels in VASP, 4 runs (100 atoms): 213 to 270 s each on 16 vCPUs (AMD EPYC).", "r²SCAN optical spectrum in VASP, 4 runs (100 atoms): 425 to 812 s each on 16 vCPUs (AMD EPYC, Intel Xeon)."]}